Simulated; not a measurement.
{"formula": "LiBaTmTe3", "space_group": "Cmcm", "property": "relaxed structure and formation energy", "method": {"name": "r²SCAN+rVV10", "program": "our DFT code"}, "notes": ["A learned potential took the relaxation's first steps, and DFT finished it. No distortion of lower symmetry was looked for, except any that an order of spins or orbitals brings, so the crystal may be unstable against one.", "The values with spin–orbit coupling rest on a further run, with no atom moved. All the others leave it out. In our tests on six compounds, our DFT code and VASP differed by 0.01 eV per atom on average in the coupling's effect on the formation energy.", "The hull is built from a list of measured and predicted phases of these elements, in the same method. Most of those were relaxed by a learned potential and then loosely by DFT, which in a few left the potential's cell as it was.", "A label such as Te1 counts that element's sites, in the structure's order.", "Our list of phases has no other structure of this formula, so none was compared.", "Tm is calculated as trivalent, with its 4f electrons held in the core, so their moment and levels are left out. Its PAW file is pslibrary's, regenerated with an added f projector that was set by agreement with VASP.", "Holding 4f in the core leaves false steps in formation energy from one lanthanide to the next. The energy above the hull mostly cancels these steps. A frozen 4f shell overstates the lanthanides' contraction. In our r²SCAN tests against measured cells, insulators' volumes were typically 2% too large with Pr or Nd and 1 to 2% too small with Dy to Tm, against 0.5% too large with Y, La or Lu. Tm's empty 4f level may really lie below the conduction band, and narrow the gap.", "The gap in r²SCAN+rVV10 is typically 20 to 30% too narrow, by our tests.", "With spin–orbit coupling a gap in r²SCAN+rVV10 is usually too narrow, so it needn't be nearer the real one than the gap without.", "Its values with spin–orbit coupling are our DFT code's without it, plus the changes that VASP finds in r²SCAN, since our DFT code can't add it with our PAW files that hold 4f electrons in the core."], "values": {"formation_energy_eV_per_atom": -1.724, "energy_above_hull_meV_per_atom": 0, "band_gap_eV": 1.21, "gap_is_direct": false, "least_direct_gap_eV": 1.42, "density_g_per_cm3": 6.15, "volume_Å3_per_atom": 31.3, "magnetic_order_without_4f_moments": "none", "formation_energy_with_spin_orbit_eV_per_atom": -1.71, "band_gap_with_spin_orbit_eV": 0.95, "least_direct_gap_with_spin_orbit_eV": 1.28, "dimensions_of_bonding": 3, "is_polar": false, "nearest_neighbours_Å": {"Li–Te": 2.7, "Tm–Te": 3.02, "Ba–Te": 3.46}, "neighbours": {"Li": "4 Te (2 at 2.70 and 2 at 2.72 Å) [LiTe₄ tetrahedron]", "Ba": "8 Te (2 at 3.46, 4 at 3.58 and 2 at 3.83 Å)", "Tm": "6 Te (2 at 3.02 and 4 at 3.07 Å) [TmTe₆ octahedron, angles 86 to 94°]", "Te1": "2 Li at 2.70 Å (112° apart), 2 Tm at 3.02 Å and 2 Ba at 3.46 Å", "Te2": "1 Li at 2.72 Å, 2 Tm at 3.07 Å and 3 Ba (2 at 3.58 and 1 at 3.83 Å)"}, "shortest_distances_of_other_pairs_Å": {"Li–Tm": 3.63, "Li–Ba": 3.96}, "lowest_mixture_of_other_formulas": [{"formula": "LiTmTe2", "space_group": "P-3m1", "share_of_atoms": 0.667, "formation_energy_eV_per_atom": -1.508, "structure_is_from": "Alexandria"}, {"formula": "BaTe", "space_group": "Fm-3m", "share_of_atoms": 0.333, "formation_energy_eV_per_atom": -2.114, "structure_is_from": "the Materials Project"}], "energy_above_that_mixture_meV_per_atom": -14}, "structure": {"cell": {"a": 4.489, "b": 14.808, "c": 11.3}, "sites": [["Li", "4c", 0, 0.4708, 0.25], ["Ba", "4c", 0, 0.7502, 0.25], ["Tm", "4a", 0, 0, 0], ["Te", "4c", 0, 0.0721, 0.25], ["Te", "8f", 0, 0.3644, 0.0541]], "relaxed_in": "r²SCAN+rVV10", "before_relaxation": {"source": "a calculated one from the Alexandria database", "space_group": "Cmcm", "cell": {"a": 4.527, "b": 15.023, "c": 11.404}, "sites": [["Li", "4c", 0, 0.472, 0.25], ["Ba", "4c", 0, 0.7509, 0.25], ["Tm", "4a", 0, 0, 0], ["Te", "4c", 0, 0.073, 0.25], ["Te", "8f", 0, 0.3656, 0.0545]]}}, "notes_on_the_results": {"notes": ["Through its 4 Te, Li shares edges with 3 Ba and 4 Tm, and corners with 2 Li (Li–Te–Li 112°) and 4 Ba. Through its 8 Te, Ba shares faces with 2 Ba, edges with 3 Li, 4 Ba and 6 Tm, and corners with 4 Li and 4 Tm. Through its 6 Te, Tm shares edges with 4 Li, 6 Ba and 2 Tm, and corners with 4 Ba and 2 Tm (Tm–Te–Tm 139°).", "The formation energy is relative to bcc Li, bcc Ba, hcp Tm (taken without spin, though weak 5d moments would lower that metal by about 25 meV per atom in r²SCAN with 4f frozen) and trigonal Te.", "The relaxed crystal is itself among the listed phases, one from Alexandria.", "No moments survive from a start with parallel spins.", "The band gap is indirect, from Γ to the zone-boundary point k = (0, 1, 0). The least direct gap lies at the zone-boundary point k = (0, 1, 0). Here k is in the reciprocal axes of the conventional cell.", "In VASP's r²SCAN, the gap with spin–orbit coupling is 0.97 eV, against 1.24 eV without it. Its band edges weren't searched for again with spin–orbit coupling, so its gap with that may be too wide."], "on_the_method": {"known_error": "On compounds with a large volume per atom in our tests, it missed measured formation enthalpies by 0.06 eV per atom and volumes by 1.7% on average. Its competing phases and elements may have used any of our builds. Put on one zero, their energies agreed within 0.13 meV per atom in nine of ten, but about one magnetic run in fifty ended in another state."}}, "run_times": {"relaxation_and_ground_state": ["The learned potential PET-OMat, first guess at the structure, which DFT may not use (12 atoms): 11 s on 4 vCPUs (Intel Xeon).", "Our DFT code, r²SCAN+rVV10 single point, 2 runs (12 atoms): 35 s (120 k-points) and 40 s (24 k-points, spin-polarised) on 4 vCPUs (Intel Xeon).", "Our DFT code, r²SCAN+rVV10 relaxation (12 atoms, 24 k-points, 5 steps): 37 s on 4 vCPUs (Intel Xeon).", "Our DFT code, r²SCAN+rVV10 single point with band energies (12 atoms, 24 k-points, bands at 49 k-points): 15 s on 16 vCPUs (Intel Xeon).", "Our DFT code, r²SCAN+rVV10 single point with band energies (12 atoms, 24 k-points, bands at 8 k-points): 25 s on 4 vCPUs (Intel Xeon)."]}}